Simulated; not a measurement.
{"formula": "MoO(PO4)", "space_group": "P4/n", "property": "electronic permittivity and Born charges", "method": {"name": "HSE06 perturbation theory, with the ions held, on the structure from r²SCAN+U+rVV10 (U = 2.7 eV on Mo), in its magnetic order", "program": "dft", "known_error": "In our tests of HSE06 on 15 magnetic insulators, beside four in which it gave no value or didn't finish, the electronic permittivity was typically 6% from the measured one, and no crystal's mean error was much over 10%, except in two compounds of Eu, whose values were 20 and 51% too high, but no tested crystal had a moment on a 4d or 5d metal."}, "notes": ["The indices and the reflectance, at normal incidence, hold well below the gap and above the vibrations, and the polarisability is by Clausius and Mossotti's relation. A single permittivity is a mean over directions, and the single index and the reflectance follow from the mean electronic permittivity. The principal indices are listed lowest first, and the birefringence is their spread.", "Tensors have x along a and y in the plane of a and b, and a Born tensor is that of the atom at its site's listed position, with a row for each direction of the field. An element's sites are numbered in the structure's order.", "The structure's stability wasn't tested in HSE06.", "The remaining notes are on the crystal's structure and ground state.", "r²SCAN+U+rVV10 can choose the wrong magnetic order, or give one to a crystal that really has none.", "A U can give moments to a compound with one d electron that really has none, as it does the metal SrVO₃, and VO₂, whose ions really pair."], "caution": "The crystal's structure or ground state is in some doubt; see the notes after the results.", "structure": {"origin_choice": 2, "cell": {"a": 6.181, "c": 4.16}, "sites": [["Mo", "2c", 0.25, 0.25, 0.3081], ["P", "2a", 0.25, 0.75, 0], ["O", "2c", 0.25, 0.25, 0.713], ["O", "8g", 0.0578, 0.6863, 0.7879]], "relaxed_in": "r²SCAN+U+rVV10 (U = 2.7 eV on Mo)", "starting_structure": "a calculated one from the Materials Project"}, "values": {"electronic_permittivity": 3.84, "refractive_index": 1.96, "principal_refractive_indices": [1.918, 1.979, 1.979], "birefringence": 0.061, "reflectance_below_the_gap": 0.105, "electronic_polarisability_Å3_per_formula_unit": 9.22, "electronic_permittivity_tensor": [[3.92, 0, 0], [0, 3.92, 0], [0, 0, 3.68]], "born_charges_e": [{"site": "Mo", "mean": 5.32, "tensor": [[5.31, -0.4, 0], [0.4, 5.31, 0], [0, 0, 5.36]]}, {"site": "P", "mean": 4.79, "tensor": [[5.22, 1.01, 0], [-1.01, 5.22, 0], [0, 0, 3.94]]}, {"site": "O1", "mean": -1.67, "tensor": [[-0.69, 0.06, 0], [-0.06, -0.69, 0], [0, 0, -3.64]]}, {"site": "O2", "mean": -2.11, "tensor": [[-3.77, -0.12, -1.17], [0.22, -1.15, 0.01], [-0.76, -0.14, -1.41]]}]}, "ground_state": {"method": "r²SCAN+U+rVV10", "program": "dft", "energy_above_hull_meV_per_atom": 0, "magnetic_order": "ferromagnetic", "kind_of_order_is_decided_in_this_method": false}, "notes_on_the_results": {"notes": ["The remaining notes are on the crystal's structure and ground state.", "The magnetic order is undecided, since the lowest states are too close to rank with confidence.", "The gap depends on the order: in r²SCAN+U+rVV10 and on the same k-points, another state, with opposed spins and no net moment, has a gap that is 0.25 eV wider.", "The gap in r²SCAN+U+rVV10 may be too narrow, but a U on Mo or W can also open a gap in a crystal that is really a metal."]}, "run_times": {"this_property": ["HSE06 single point (14 atoms, 24 k-points, spin-polarised): 40 s on 16 vCPUs (AMD EPYC).", "HSE06 DFPT permittivity and Born charges with their ground state (14 atoms, 24 k-points, 96-point k-mesh for the field's response in a reduced basis, 12-point k-mesh for the exact exchange in that response, spin-polarised): 33 min on 16 vCPUs (AMD EPYC).", "Together these used 9.1 vCPU-hours."]}}